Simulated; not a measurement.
{"property": "binding energies and charge levels of a defect pair", "host": "4H-SiC", "formula": "SiC", "space_group": "P6_3mc", "defect": "B on a site of C next to vanadium (V, which isn't a vacancy) on a site of Si", "symbol": "B_C–V_Si", "method": "The defects' values and the gaps are calculated by DFT, and not measured. The main ones are the hybrid HSE06's, with r²SCAN's beside them where those were obtained. The program is the DFT code, a plane-wave PAW code, at 420 eV, with one mean-value k-point in each supercell. In every functional the cell is held at r²SCAN's lattice, and the host's sites and the distances between them are r²SCAN's. At each charge r²SCAN relaxed many starts in the small cell (sites, bonds made or broken, spins and random moves), and the best of those in the main cell. HSE06 then relaxed the best few at the charges that might be stable, with further starts where a carrier might settle on one atom. In the main cell the lowest states' energies add r²SCAN's change from that k-point to a 2×2×2 mesh. Charged cells have Kumagai and Oba's correction (Phys. Rev. B 89, 195205), by our own code, with the static permittivity. Band edges are the perfect crystal's in the same functional, a hybrid's from a coarse mesh plus r²SCAN's change to a fine one, and they aren't shifted to the measured gap. As a check of the size, r²SCAN's lowest structures were relaxed again in the large cell. There is no spin–orbit coupling, dispersion term or vibrational energy. Each run's spin is collinear and fixed. Open shells with no net spin were tried only on dangling bonds in a covalent crystal, or where some moments had turned over by themselves. Holes on separate anions were mostly tried only with parallel spins, so their net spin is undecided.", "known_error": "Against 60 measured levels of pairs, most of them in Si and none a deep one in an oxide, this method's HSE06 missed by 0.09 eV on average and by at most 0.42, so close levels or spins may be in the wrong order, and 14 of the 60 came out metastable or at or beyond a band's edge. Against 18 measured binding energies HSE06 missed by 0.21 eV on average and by at most 0.74, nearly always binding too strongly. Other functionals' values weren't checked against measurements. Levels in wide-gap oxides and nitrides are probably less sure, since they move with the share of exact exchange. The large cell moved about 95% of r²SCAN's levels and bindings by 0.09 eV or less, though it tends to move a layered host's further. Searching 61 defects again, with three times the random moves, found a lower state in HSE06 for 5 of them, by 0.2 to 0.5 eV, and at 7 of 183 stable charges.", "definitions": "The two parts are nearest neighbours of their kinds of site, and an interstitial lies beside its partner or on an atom beside it. A binding energy is the separate parts' energy less the pair's, so it's positive where they attract. At a fixed charge the parts share it in the cheapest way that their counted states allow, which may leave a hole (h⁺) or an electron (e⁻) to the crystal. At a given Fermi level each has its own stable charge, and electrons come and go at that level. A neutral defect is the lowest of its neutral state and its charged ones with their carriers given to the crystal, at the band's edge or self-trapped. Each charge has the lowest sites, shape and spin that were found for it, so a level may join states on unlike sites. Levels are thermodynamic. Stable charges, structures and unlabelled values are HSE06's. A level at or just beyond an edge is of a localised state, and may lie inside the real gap, above all where HSE06's is too narrow. Another functional's values are for the same charges, from its own valence band, and may lie outside its own gap. They're left out where no such state was obtained in it, or its lowest isn't counted. A state isn't counted if a carrier has over 30% of its weight spread on the far half of the atoms, so shallow, hydrogen-like levels are missing, and such a donor or acceptor shows as charged across the gap. Nor is one in which the host breaks down at an extreme charge, by joining its anions with more holes than the parts bring or by further atoms leaving their sites, though most that have a milder charge's shape do count, as do most pairs with v_O at +2. Such states weren't searched in full. A state's energy is its cell's less the perfect cell's, with its electrons exchanged at the valence band's top and no reservoir for its atoms. Its nearest atoms are in Å from its middle. An atom's moment is the spin in its share of the cell, which can be a neighbour's dangling bond's. A small v is a vacancy.", "notes_with_values_in_HSE06_unless_they_name_another_method": [], "band_gap_eV": {"HSE06": 3.14, "r2SCAN": 2.6}, "binding_energies": {"at_fixed_charge": [{"reaction": "B_C(-1) + V_Si(+1) → B_C–V_Si(0)", "binding_eV": {"HSE06": 0.99, "r2SCAN": 0.92, "r2SCAN_in_the_large_cell": 0.92}}, {"reaction": "B_C(-1) + V_Si(0) → B_C–V_Si(-1)", "binding_eV": {"HSE06": 0.01, "r2SCAN": 0.0, "r2SCAN_in_the_large_cell": 0.01}}, {"reaction": "B_C(-1) + V_Si(-1) → B_C–V_Si(-2)", "binding_eV": {"HSE06": -0.91, "r2SCAN": -0.84, "r2SCAN_in_the_large_cell": -0.81}}], "by_fermi_level_in_HSE06": [{"fermi_level": "the valence band's top", "reaction": "B_C(+1) + V_Si(+1) + 2 e⁻ → B_C–V_Si(0)", "binding_eV": {"HSE06": 0.3}}, {"fermi_level": "mid-gap", "reaction": "B_C(-1) + V_Si(0) → B_C–V_Si(0) + e⁻", "binding_eV": {"HSE06": 0.5}}, {"fermi_level": "the conduction band's bottom", "reaction": "B_C(-1) + V_Si(-1) → B_C–V_Si(-2)", "binding_eV": {"HSE06": -0.91}}], "between_neutral_defects_in_HSE06": {"binding_eV": {"HSE06": 1.47}, "with_their_carriers_in_the_crystal": []}, "further_apart_in_r2SCAN": {"charge": 0, "about": "Some pairings beyond nearest neighbours, on the nearest pair's kinds of site, each relaxed once at its spin, with no search. A negative energy means that it's bound more strongly.", "pairings": [{"sites_apart_Å": 3.15, "energy_above_the_nearest_pair_eV": {"r2SCAN": 0.29}}, {"sites_apart_Å": 3.61, "energy_above_the_nearest_pair_eV": {"r2SCAN": 0.51}}, {"sites_apart_Å": 4.4, "energy_above_the_nearest_pair_eV": {"r2SCAN": 0.52}}]}}, "stable_charges_in_HSE06": [0, -1, -2], "charge_transition_levels": [{"transition": "(0/-1)", "above_valence_band_eV": {"HSE06": 2.06, "r2SCAN": 1.91, "r2SCAN_in_the_large_cell": 1.9}, "below_conduction_band_in_HSE06_eV": 1.08}, {"transition": "(-1/-2)", "above_valence_band_eV": {"HSE06": 2.88, "r2SCAN": 2.61, "r2SCAN_in_the_large_cell": 2.58}, "below_conduction_band_in_HSE06_eV": 0.26}], "levels_at_or_just_beyond_an_edge_in_HSE06": [{"transition": "(+1/0)", "above_valence_band_eV": {"HSE06": -0.05}, "below_conduction_band_in_HSE06_eV": 3.19}], "parts_alone": {"B_C": {"stable_charges_in_HSE06": [1, 0, -1], "charge_transition_levels": [{"transition": "(+1/0)", "above_valence_band_eV": {"HSE06": 0.09, "r2SCAN": -0.1, "r2SCAN_in_the_large_cell": -0.04}, "below_conduction_band_in_HSE06_eV": 3.05}, {"transition": "(0/-1)", "above_valence_band_eV": {"HSE06": 0.6, "r2SCAN": 0.34, "r2SCAN_in_the_large_cell": 0.31}, "below_conduction_band_in_HSE06_eV": 2.54}]}, "V_Si": {"stable_charges_in_HSE06": [1, 0, -1], "charge_transition_levels": [{"transition": "(+1/0)", "above_valence_band_eV": {"HSE06": 1.08, "r2SCAN": 0.99, "r2SCAN_in_the_large_cell": 0.99}, "below_conduction_band_in_HSE06_eV": 2.06}, {"transition": "(0/-1)", "above_valence_band_eV": {"HSE06": 1.96, "r2SCAN": 1.76, "r2SCAN_in_the_large_cell": 1.76}, "below_conduction_band_in_HSE06_eV": 1.18}]}}, "states": [{"method": "HSE06, with r²SCAN's change to the finer mesh in its energy", "charge": 2, "stable_for_fermi_levels_eV": null, "net_spin_μB": 0, "structure": "One B lies on a 4-fold site of C, with 3 Si at 1.93 Å. One V lies 0.93 Å from a 4-fold site of Si, with 4 C at 1.87 to 2.04 Å and 3 Si at 2.52 Å. Those two atoms are 3.00 Å apart.", "energy_eV": {"HSE06": -2176.198}, "of_which_Kumagai_Oba_correction_eV": 0.751}, {"method": "HSE06, with r²SCAN's change to the finer mesh in its energy", "charge": 1, "stable_for_fermi_levels_eV": null, "net_spin_μB": 1, "structure": "One B lies on a 4-fold site of C, with 3 Si at 1.96 to 1.97 Å and 1 V at 1.99 Å. One V lies on a 4-fold site of Si, with 3 C at 1.93 Å and 1 B at 1.99 Å. Those two atoms are 1.99 Å apart. Its largest moments, in μB, are 0.55 on V and 0.32 on B.", "energy_eV": {"HSE06": -2176.559}, "of_which_Kumagai_Oba_correction_eV": 0.216}, {"method": "HSE06, with r²SCAN's change to the finer mesh in its energy", "charge": 0, "stable_for_fermi_levels_eV": [0.0, 2.06], "net_spin_μB": 0, "structure": "One B lies on a 4-fold site of C, with 1 V at 1.93 Å and 3 Si at 1.95 to 1.96 Å. One V lies on a 4-fold site of Si, with 1 B at 1.93 Å and 3 C at 1.93 Å. Those two atoms are 1.93 Å apart.", "energy_eV": {"HSE06": -2176.61}, "of_which_Kumagai_Oba_correction_eV": 0, "nearest_atoms": ["B 0.00 0.00 0.97", "V 0.00 0.00 -0.97", "C -1.60 0.93 -1.50", "C 0.00 -1.86 -1.50", "C 1.61 0.93 -1.50", "Si 0.00 1.83 1.64", "Si 1.59 -0.91 1.64", "Si -1.59 -0.92 1.64"], "next_state_found": {"method": "HSE06, with r²SCAN's change to the finer mesh in its energy", "higher_by_eV": {"HSE06": 0.06}, "net_spin_μB": 0, "structure": "One B lies on a 4-fold site of C, with 1 V at 1.92 Å and 3 Si at 1.95 Å. One V lies on a 4-fold site of Si, with 1 B at 1.92 Å and 3 C at 1.93 Å. Those two atoms are 1.92 Å apart."}}, {"method": "HSE06, with r²SCAN's change to the finer mesh in its energy", "charge": -1, "stable_for_fermi_levels_eV": [2.06, 2.88], "net_spin_μB": 1, "structure": "One B lies on a 4-fold site of C, with 3 Si at 1.92 to 1.93 Å and 1 V at 1.99 Å. One V lies on a 4-fold site of Si, with 3 C at 1.97 to 1.98 Å and 1 B at 1.99 Å. Those two atoms are 1.99 Å apart. Its largest moments, in μB, are 1.00 on V.", "energy_eV": {"HSE06": -2174.553}, "of_which_Kumagai_Oba_correction_eV": 0.118, "nearest_atoms": ["B 0.00 -0.01 1.00", "V 0.00 0.01 -1.00", "Si 1.57 -0.90 1.64", "Si -1.58 -0.90 1.64", "Si 0.00 1.81 1.63", "C 0.00 -1.89 -1.51", "C -1.64 0.97 -1.53", "C 1.65 0.97 -1.54"], "next_state_found": {"method": "HSE06, with r²SCAN's change to the finer mesh in its energy", "higher_by_eV": {"HSE06": 0.06}, "net_spin_μB": 1, "structure": "One V lies on a 4-fold site of Si, with 1 B at 1.96 Å and 3 C at 1.97 to 1.99 Å. One B lies on a 4-fold site of C, with 3 Si at 1.92 to 1.93 Å and 1 V at 1.96 Å. Those two atoms are 1.96 Å apart. Its largest moments, in μB, are 0.98 on V."}}, {"method": "HSE06, with r²SCAN's change to the finer mesh in its energy", "charge": -2, "stable_for_fermi_levels_eV": [2.88, 3.14], "net_spin_μB": 2, "structure": "One B lies on a 4-fold site of C, with 3 Si at 1.90 Å and 1 V at 2.07 Å. One V lies on a 4-fold site of Si, with 3 C at 2.02 to 2.03 Å and 1 B at 2.07 Å. Those two atoms are 2.07 Å apart. Its largest moments, in μB, are 1.83 on V.", "energy_eV": {"HSE06": -2171.673}, "of_which_Kumagai_Oba_correction_eV": 0.57, "nearest_atoms": ["B 0.00 0.00 1.04", "V 0.00 0.00 -1.04", "Si 0.00 1.79 1.65", "Si 1.55 -0.89 1.65", "Si -1.56 -0.90 1.65", "C 0.00 -1.96 -1.54", "C -1.70 0.98 -1.54", "C 1.71 0.98 -1.54"], "next_state_found": {"method": "HSE06, with r²SCAN's change to the finer mesh in its energy", "higher_by_eV": {"HSE06": 0.12}, "net_spin_μB": 2, "structure": "One B lies on a 4-fold site of C, with 3 Si at 1.89 to 1.90 Å and 1 V at 2.02 Å. One V lies on a 4-fold site of Si, with 1 B at 2.02 Å and 3 C at 2.02 to 2.03 Å. Those two atoms are 2.02 Å apart. Its largest moments, in μB, are 1.81 on V."}}], "search": {"charges_tried": [-4, -3, -2, -1, 0, 1, 2], "r2SCAN_relaxations_in_the_small_cell": 399, "r2SCAN_relaxations_in_the_main_cell": 43, "HSE06_relaxations": 16}, "host_crystal": {"lattice": "relaxed in r²SCAN", "primitive_cell_Å": ["3.0775 0.0000 0.0000", "-1.5388 2.6652 0.0000", "0.0000 0.0000 10.0765"], "atoms_Å": ["Si 0.0000 0.0000 10.0762", "Si 0.0000 0.0000 5.0380", "Si 0.0000 1.7768 2.5194", "Si 1.5388 0.8884 7.5577", "C 0.0000 0.0000 1.8885", "C 0.0000 0.0000 6.9268", "C 0.0000 1.7768 4.4143", "C 1.5388 0.8884 9.4526"], "static_permittivity_in_r2SCAN_xx_yy_zz": [9.7, 9.7, 10.4], "supercells": {"small": {"atoms": 96, "nearest_image_Å": 10.7}, "main": {"atoms": 160, "nearest_image_Å": 12.3, "matrix": [[0, 4, 0], [2, -1, -1], [-5, -2, 0]], "k_point": [0.188, 0.145, 0.25]}, "large": {"atoms": 320, "nearest_image_Å": 15.9}}}, "run_times": ["search of many r²SCAN relaxations, four at a time, in the small cell, 11 runs (96 atoms): 683 to 2,011 s each on 16 vCPUs (AMD EPYC, Intel Xeon).", "r²SCAN relaxation, in the main cell, 47 runs: 28 to 159 s each on 8 vCPUs (AMD EPYC, Intel Xeon).", "HSE06 band edges, in the primitive cell (8 atoms): 8 s on 32 vCPUs (AMD EPYC).", "r²SCAN band edges, in the primitive cell, 2 runs (8 atoms): 6 to 10 s each on 32 vCPUs (AMD EPYC).", "HSE06 relaxation, in the main cell, 17 runs: 5 to 15 s each on one H100.", "r²SCAN single point, in the main cell on 2×2×2 k-points, 33 runs: 27 to 104 s each on 16 vCPUs (AMD EPYC, Intel Xeon).", "r²SCAN single point, in the main cell, 13 runs: 19 to 79 s each on 8 vCPUs (AMD EPYC, Intel Xeon).", "r²SCAN relaxation, in the large cell: 31 s on 32 vCPUs (AMD EPYC).", "r²SCAN relaxation, in the large cell, 4 runs: 5 to 7 s each on one H100."]}